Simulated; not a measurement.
{"series": "Core levels after adsorption of the methylchlorosilanes on bare cubic TaN(100), distorted", "what_changes": "the number of Cl", "about": "These values are gathered from the members' own records, and the series may have further members that aren't given here. A pair of members is compared in the methods that have both. The methods disagree on it if two put it in opposite orders, each by more than any stated margin, and it's otherwise too close to tell if one is within that margin. Signs are counted likewise. A percentage is null where the mean size is within the margin. Agreement between methods doesn't show that they're right.", "quantities": [{"quantity": "Si 2p3/2 binding energy from the Fermi level, in eV", "methods_and_checks": ["Plane-wave PAW DFT in VASP 6.6.1, as the difference of total energies with and without a core hole, corrected on a surface for the hole's periodic images. Each functional takes the same structure, which r²SCAN+rVV10 in our DFT code relaxed, mostly from a learned potential's proposal. Each element's binding energies are tied to one measured line, so the functionals' agreement on their size shows little, and it's their changes between members that test them. The runs have a frozen core, and on our test molecules r²SCAN's 2p shifts of Al, Si, P and S were on average 6 to 7% larger than all-electron PySCF's, by up to 0.6 eV, and some metals' were off by as large a share or more. A small shift whose initial- and final-state parts nearly cancel can be off by a larger one. A member with unlike atoms of an element gives the sort that its note names. Unless the quantity names an element, that atom can be of another element from one member to the next, as the one that binds comes first. Outside metals each face has its own zero, its vacuum level, so a change of binding energy between faces includes that of their potentials, and spectra wouldn't show it as it stands. Members can differ in their site and coverage, and their own records have the known errors."], "members": [{"member": "SiMe3Cl", "note": "2p3/2 of Si in SiMe3Cl, bonded to 3 C and Cl; its own record has a doubt; its sort is unchecked against measurements. Here the slab is probably too thin or too distorted, so Ta's lines may be off by 0.8 eV, which can be most of a shift, and others are less sure. With a hole in every cell the work function is under 2 eV, so the species probably draws too many electrons.", "r²SCAN": 102.52, "RPBE": 102.3, "PBEsol": 102.26}, {"member": "SiCl4", "note": "2p3/2 of Si in SiCl4, bonded to 4 Cl, and to Ta of the surface; its own record has a doubt; its sort is unchecked against measurements. Here the slab is probably too thin or too distorted, so Ta's lines may be off by 0.8 eV, which can be most of a shift, and others are less sure.", "r²SCAN": 101.85, "RPBE": 101.76, "PBEsol": 101.8}], "agreement": {"margin": 0.1, "all methods": {"on_each_member's_sign": {"agree": 2, "disagree": 0}, "on_each_pair's_order": {"agree": 1, "disagree": 0}}, "RPBE against r²SCAN": {"on_each_member's_sign": {"agree": 2, "disagree": 0}, "on_each_pair's_order": {"agree": 1, "disagree": 0}, "mean_difference": -0.155, "mean_absolute_difference_as_percent_of_the_mean_size": 0.2, "mean_absolute_difference_in_changes_between_members_as_percent_of_their_mean_size": 19.4}, "PBEsol against r²SCAN": {"on_each_member's_sign": {"agree": 2, "disagree": 0}, "on_each_pair's_order": {"agree": 1, "disagree": 0}, "mean_difference": -0.155, "mean_absolute_difference_as_percent_of_the_mean_size": 0.2, "mean_absolute_difference_in_changes_between_members_as_percent_of_their_mean_size": 31.3}}}, {"quantity": "shift of the named atom's line from the free molecule's, in eV", "methods_and_checks": ["Plane-wave PAW DFT in VASP 6.6.1, as the difference of total energies with and without a core hole, corrected on a surface for the hole's periodic images. Each functional takes the same structure, which r²SCAN+rVV10 in our DFT code relaxed, mostly from a learned potential's proposal. Each element's binding energies are tied to one measured line, so the functionals' agreement on their size shows little, and it's their changes between members that test them. The runs have a frozen core, and on our test molecules r²SCAN's 2p shifts of Al, Si, P and S were on average 6 to 7% larger than all-electron PySCF's, by up to 0.6 eV, and some metals' were off by as large a share or more. A small shift whose initial- and final-state parts nearly cancel can be off by a larger one. A member with unlike atoms of an element gives the sort that its note names. Unless the quantity names an element, that atom can be of another element from one member to the next, as the one that binds comes first. Outside metals each face has its own zero, its vacuum level, so a change of binding energy between faces includes that of their potentials, and spectra wouldn't show it as it stands. Members can differ in their site and coverage, and their own records have the known errors."], "members": [{"member": "SiMe3Cl", "note": "2p3/2 of Si in SiMe3Cl, bonded to 3 C and Cl; counted from free SiMe3Cl's Si bonded to 3 C and Cl; its own record has a doubt; its sort is unchecked against measurements. Here the slab is probably too thin or too distorted, so Ta's lines may be off by 0.8 eV, which can be most of a shift, and others are less sure. With a hole in every cell the work function is under 2 eV, so the species probably draws too many electrons.", "r²SCAN": -1.12, "RPBE": -1.32, "PBEsol": -1.15}, {"member": "SiCl4", "note": "2p3/2 of Si in SiCl4, bonded to 4 Cl, and to Ta of the surface; counted from free SiCl4's Si bonded to 4 Cl; its own record has a doubt; its sort is unchecked against measurements. Here the slab is probably too thin or too distorted, so Ta's lines may be off by 0.8 eV, which can be most of a shift, and others are less sure.", "r²SCAN": -5.07, "RPBE": -4.97, "PBEsol": -4.69}], "agreement": {"margin": 0.1, "all methods": {"on_each_member's_sign": {"agree": 2, "disagree": 0}, "on_each_pair's_order": {"agree": 1, "disagree": 0}}, "RPBE against r²SCAN": {"on_each_member's_sign": {"agree": 2, "disagree": 0}, "on_each_pair's_order": {"agree": 1, "disagree": 0}, "mean_difference": -0.05, "mean_absolute_difference_as_percent_of_the_mean_size": 4.8, "mean_absolute_difference_in_changes_between_members_as_percent_of_their_mean_size": 7.6}, "PBEsol against r²SCAN": {"on_each_member's_sign": {"agree": 2, "disagree": 0}, "on_each_pair's_order": {"agree": 1, "disagree": 0}, "mean_difference": 0.175, "mean_absolute_difference_as_percent_of_the_mean_size": 6.6, "mean_absolute_difference_in_changes_between_members_as_percent_of_their_mean_size": 10.4}}}, {"quantity": "Cl 2p3/2 binding energy from the Fermi level, in eV", "methods_and_checks": ["Plane-wave PAW DFT in VASP 6.6.1, as the difference of total energies with and without a core hole, corrected on a surface for the hole's periodic images. Each functional takes the same structure, which r²SCAN+rVV10 in our DFT code relaxed, mostly from a learned potential's proposal. Each element's binding energies are tied to one measured line, so the functionals' agreement on their size shows little, and it's their changes between members that test them. The runs have a frozen core, and on our test molecules r²SCAN's 2p shifts of Al, Si, P and S were on average 6 to 7% larger than all-electron PySCF's, by up to 0.6 eV, and some metals' were off by as large a share or more. A small shift whose initial- and final-state parts nearly cancel can be off by a larger one. A member with unlike atoms of an element gives the sort that its note names. Unless the quantity names an element, that atom can be of another element from one member to the next, as the one that binds comes first. Outside metals each face has its own zero, its vacuum level, so a change of binding energy between faces includes that of their potentials, and spectra wouldn't show it as it stands. Members can differ in their site and coverage, and their own records have the known errors."], "members": [{"member": "SiMe3Cl", "note": "2p3/2 of Cl in SiMe3Cl, bonded to Si, and to Ta of the surface; its own record has a doubt; its sort is unchecked against measurements. Here the slab is probably too thin or too distorted, so Ta's lines may be off by 0.8 eV, which can be most of a shift, and others are less sure. With a hole in every cell the work function is under 2 eV, so the species probably draws too many electrons.", "r²SCAN": 201.36, "RPBE": 201.2, "PBEsol": 201.1}, {"member": "SiCl4", "note": "2p3/2 of Cl in SiCl4, bonded to Si, and to Ta of the surface; its own record has a doubt; its sort is unchecked against measurements. Here the slab is probably too thin or too distorted, so Ta's lines may be off by 0.8 eV, which can be most of a shift, and others are less sure.", "r²SCAN": 199.32, "RPBE": 199.29, "PBEsol": 199.27}], "agreement": {"margin": 0.1, "all methods": {"on_each_member's_sign": {"agree": 2, "disagree": 0}, "on_each_pair's_order": {"agree": 1, "disagree": 0}}, "RPBE against r²SCAN": {"on_each_member's_sign": {"agree": 2, "disagree": 0}, "on_each_pair's_order": {"agree": 1, "disagree": 0}, "mean_difference": -0.095, "mean_absolute_difference_as_percent_of_the_mean_size": 0.0, "mean_absolute_difference_in_changes_between_members_as_percent_of_their_mean_size": 6.4}, "PBEsol against r²SCAN": {"on_each_member's_sign": {"agree": 2, "disagree": 0}, "on_each_pair's_order": {"agree": 1, "disagree": 0}, "mean_difference": -0.155, "mean_absolute_difference_as_percent_of_the_mean_size": 0.1, "mean_absolute_difference_in_changes_between_members_as_percent_of_their_mean_size": 10.3}}}, {"quantity": "shift from the substrate's own line, of a surface atom that the species has changed, in eV", "methods_and_checks": ["Plane-wave PAW DFT in VASP 6.6.1, as the difference of total energies with and without a core hole, corrected on a surface for the hole's periodic images. Each functional takes the same structure, which r²SCAN+rVV10 in our DFT code relaxed, mostly from a learned potential's proposal. Each element's binding energies are tied to one measured line, so the functionals' agreement on their size shows little, and it's their changes between members that test them. The runs have a frozen core, and on our test molecules r²SCAN's 2p shifts of Al, Si, P and S were on average 6 to 7% larger than all-electron PySCF's, by up to 0.6 eV, and some metals' were off by as large a share or more. A small shift whose initial- and final-state parts nearly cancel can be off by a larger one. A member with unlike atoms of an element gives the sort that its note names. Unless the quantity names an element, that atom can be of another element from one member to the next, as the one that binds comes first. Outside metals each face has its own zero, its vacuum level, so a change of binding energy between faces includes that of their potentials, and spectra wouldn't show it as it stands. Members can differ in their site and coverage, and their own records have the known errors."], "members": [{"member": "SiMe3Cl", "note": "4f7/2 of surface Ta bonded to 5 N, and to Cl of the species; its own record has a doubt; its sort is unchecked against measurements. Here the slab is probably too thin or too distorted, so Ta's lines may be off by 0.8 eV, which can be most of a shift, and others are less sure.", "r²SCAN": -0.04, "RPBE": -0.08, "PBEsol": -0.07}, {"member": "SiCl4", "note": "4f7/2 of surface Ta bonded to 5 N, and to Cl of the species; its own record has a doubt; its sort is unchecked against measurements. Here the slab is probably too thin or too distorted, so Ta's lines may be off by 0.8 eV, which can be most of a shift, and others are less sure.", "r²SCAN": -0.12, "RPBE": -0.15, "PBEsol": -0.16}], "agreement": {"margin": 0.1, "all methods": {"on_each_member's_sign": {"agree": 1, "disagree": 0, "too_close_to_tell": 1}, "on_each_pair's_order": {"agree": 0, "disagree": 0, "too_close_to_tell": 1}}, "RPBE against r²SCAN": {"on_each_member's_sign": {"agree": 1, "disagree": 0, "too_close_to_tell": 1}, "on_each_pair's_order": {"agree": 0, "disagree": 0, "too_close_to_tell": 1}, "mean_difference": -0.035, "mean_absolute_difference_as_percent_of_the_mean_size": null, "mean_absolute_difference_in_changes_between_members_as_percent_of_their_mean_size": null}, "PBEsol against r²SCAN": {"on_each_member's_sign": {"agree": 1, "disagree": 0, "too_close_to_tell": 1}, "on_each_pair's_order": {"agree": 0, "disagree": 0, "too_close_to_tell": 1}, "mean_difference": -0.035, "mean_absolute_difference_as_percent_of_the_mean_size": null, "mean_absolute_difference_in_changes_between_members_as_percent_of_their_mean_size": null}}}]}